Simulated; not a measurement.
{"formula": "Sr3Ga4Ge2", "space_group": "C2/m", "property": "relaxed structure and formation energy", "method": {"name": "r²SCAN", "program": "dft", "known_error": "On alloys and other crystals with few anions or none in our tests, it missed measured formation enthalpies by 0.05 eV per atom and volumes by 1.5% on average. Its competing phases and elements may have used any of our builds. Put on one zero, their energies agreed within 0.13 meV per atom in nine of ten, but about one magnetic run in fifty ended in another state."}, "notes": ["A learned potential took the relaxation's first steps, and DFT finished it. No distortion of lower symmetry was looked for, except any that an order of spins or orbitals brings, so the crystal may be unstable against one.", "The hull is built from a list of measured and predicted phases of these elements, in the same method. Most of those were relaxed by a learned potential and then loosely by DFT, which in a few left the potential's cell as it was.", "The states at the Fermi level are averaged over about 0.1 eV.", "A label such as Sr1 counts that element's sites, in the structure's order.", "The formation energy is relative to fcc Sr (ferromagnetic in r²SCAN, unlike the real metal; the moments lower that metal by about 8 meV per Sr atom), α-Ga and diamond Ge.", "Our list of phases has no other structure of this formula, so none was compared."], "values": {"formation_energy_eV_per_atom": -0.643, "energy_above_hull_meV_per_atom": 1, "cohesive_energy_eV_per_atom": 3.36, "band_gap_eV": 0.0, "states_at_fermi_level_per_eV_per_atom": 0.28, "unenhanced_sommerfeld_coefficient_mJ_per_K2_per_mol_of_atoms": 0.66, "density_g_per_cm3": 5.06, "volume_Å3_per_atom": 25.06, "magnetic_order": "none", "dimensions_of_bonding": 3, "is_polar": false, "nearest_neighbours_Å": {"Ga–Ga": 2.43, "Ga–Ge": 2.5, "Sr–Ga": 3.32}, "neighbours": {"Sr1": "8 Ga (2 at 3.32, 2 at 3.35 and 4 at 3.52 Å) and 4 Ge at 3.45 Å", "Sr2": "8 Ga at 3.36 to 3.51 Å and 4 Ge (2 at 3.36, 1 at 3.39 and 1 at 3.51 Å)", "Ga1": "1 Ga at 2.45 Å, 2 Ge at 2.50 Å and 6 Sr at 3.35 to 3.51 Å", "Ga2": "2 Ga at 2.43 Å, 1 Ge at 2.50 Å and 6 Sr at 3.32 to 3.52 Å", "Ge": "3 Ga at 2.50 Å and 6 Sr at 3.36 to 3.51 Å"}, "lowest_mixture_of_other_formulas": [{"formula": "Sr2Ga3Ge", "space_group": "Fmmm", "share_of_atoms": 0.667, "formation_energy_eV_per_atom": -0.647, "structure_is_from": "OQMD"}, {"formula": "SrGaGe", "space_group": "P6_3/mmc", "share_of_atoms": 0.333, "formation_energy_eV_per_atom": -0.636, "structure_is_from": "the Materials Project"}], "energy_above_that_mixture_meV_per_atom": 1}, "structure": {"cell": {"a": 12.048, "b": 4.283, "c": 8.779, "beta": 95.4}, "sites": [["Sr", "2a", 0, 0, 0], ["Sr", "4i", 0.3313, 0, 0.3343], ["Ga", "4i", 0.0461, 0, 0.3818], ["Ga", "4i", 0.2682, 0, 0.9414], ["Ge", "4i", 0.3842, 0, 0.7202]], "relaxed_in": "r²SCAN", "before_relaxation": {"source": "a calculated one from the Alexandria database", "space_group": "C2/m", "cell": {"a": 12.098, "b": 4.347, "c": 8.837, "beta": 95.99}, "sites": [["Sr", "2a", 0, 0, 0], ["Sr", "4i", 0.3305, 0, 0.3352], ["Ga", "4i", 0.0412, 0, 0.3767], ["Ga", "4i", 0.2652, 0, 0.9386], ["Ge", "4i", 0.3834, 0, 0.7187]]}}, "notes_on_the_results": {"notes": ["The relaxed crystal is itself among the listed phases, one from Alexandria.", "No moments survive from a start with parallel spins.", "Its electrons could fill whole bands, but these overlap the next by at least 1.27 eV."]}, "run_times": {"relaxation_and_ground_state": ["The learned potential PET-MAD, first guess at the structure, which DFT may not use (9 atoms): 14 s on 4 vCPUs (AMD EPYC).", "r²SCAN single point, 2 runs (9 atoms): 14 s (48 k-points, spin-polarised) and 14 s (162 k-points, light settings) on 4 vCPUs (AMD EPYC).", "r²SCAN single point, 2 runs (9 atoms): 9 s (162 k-points, spin-polarised, light settings) and 11 s (384 k-points) on 16 vCPUs (AMD EPYC).", "r²SCAN relaxation (9 atoms, 162 k-points, 5 steps): 13 s on 16 vCPUs (AMD EPYC).", "r²SCAN single point with band energies (9 atoms, 225 k-points, bands at 264 k-points): 19 s on 16 vCPUs (AMD EPYC).", "Together these used 17 vCPU-minutes."]}}